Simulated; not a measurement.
{"formula": "CaAgGa3", "space_group": "Cmcm", "property": "relaxed structure and formation energy", "method": {"name": "r²SCAN", "program": "dft", "known_error": "On alloys and other crystals with few anions or none in our tests, it missed measured formation enthalpies by 0.05 eV per atom and volumes by 1.5% on average. Its competing phases and elements may have used any of our builds. Put on one zero, their energies agreed within 0.13 meV per atom in nine of ten, but about one magnetic run in fifty ended in another state."}, "notes": ["A learned potential took the relaxation's first steps, and DFT finished it. No distortion of lower symmetry was looked for, except any that an order of spins or orbitals brings, so the crystal may be unstable against one.", "The hull is built from a list of measured and predicted phases of these elements, in the same method. Most of those were relaxed by a learned potential and then loosely by DFT, which in a few left the potential's cell as it was.", "In our tests the cohesive energies of 22 transition metals missed by 0.4 eV per atom on average, and a compound carries its elements' errors in proportion.", "The states at the Fermi level are averaged over about 0.1 eV.", "A label such as Ga1 counts that element's sites, in the structure's order.", "The formation energy is relative to fcc Ca, fcc Ag and α-Ga."], "structure": {"cell": {"a": 6.015, "b": 11.307, "c": 5.896}, "sites": [["Ca", "4c", 0, 0.2503, 0.25], ["Ag", "4c", 0, 0.6351, 0.25], ["Ga", "4c", 0, 0.8592, 0.25], ["Ga", "8e", 0.2395, 0, 0]], "relaxed_in": "r²SCAN", "before_relaxation": {"source": "a calculated one from the Alexandria database", "space_group": "Cmcm", "cell": {"a": 6.028, "b": 11.732, "c": 5.851}, "sites": [["Ca", "4c", 0, 0.2491, 0.25], ["Ag", "4c", 0, 0.642, 0.25], ["Ga", "4c", 0, 0.8608, 0.25], ["Ga", "8e", 0.2475, 0, 0]]}}, "values": {"formation_energy_eV_per_atom": -0.38, "energy_above_hull_meV_per_atom": 26, "cohesive_energy_eV_per_atom": 3.07, "band_gap_eV": 0.0, "states_at_fermi_level_per_eV_per_atom": 0.32, "unenhanced_sommerfeld_coefficient_mJ_per_K2_per_mol_of_atoms": 0.75, "density_g_per_cm3": 5.92, "volume_Å3_per_atom": 20.05, "magnetic_order": "none", "dimensions_of_bonding": 3, "is_polar": false, "nearest_neighbours_Å": {"Ag–Ga": 2.53, "Ga–Ga": 2.6, "Ca–Ga": 3.2}, "neighbours": {"Ca": "12 Ga at 3.20 to 3.55 Å and 4 Ag (2 at 3.22 and 2 at 3.28 Å)", "Ag": "5 Ga (1 at 2.53 and 4 at 2.64 Å) and 4 Ca (2 at 3.22 and 2 at 3.28 Å)", "Ga1": "1 Ag at 2.53 Å, 4 Ga at 2.60 Å and 4 Ca (2 at 3.20 and 2 at 3.25 Å)", "Ga2": "6 Ga at 2.60 to 3.13 Å, 2 Ag at 2.64 Å and 4 Ca (2 at 3.50 and 2 at 3.55 Å) [distorted cuboctahedron]"}, "lowest_mixture_of_other_formulas": [{"formula": "Ca3Ag3Ga8", "space_group": "Immm", "share_of_atoms": 0.56, "formation_energy_eV_per_atom": -0.429, "structure_is_from": "OQMD"}, {"formula": "Ca2AgGa7", "space_group": "P-4m2", "share_of_atoms": 0.4, "formation_energy_eV_per_atom": -0.415, "structure_is_from": "the Materials Project"}, {"formula": "Ag", "share_of_atoms": 0.04}], "energy_above_that_mixture_meV_per_atom": 26}, "notes_on_the_results": {"notes": ["Another structure of this formula, one built by analogy with a form of EuAgGa₃, in space group I-4m2, lies 22 meV per atom below the crystal. That structure has a formation energy of −0.402 eV per atom and 19.8 Å³ per atom, and is listed with 5 atoms in its primitive cell. On its own mesh of k-points, that structure's gap is zero in r²SCAN.", "The relaxed crystal is itself among the listed phases, one from Alexandria.", "No moments survive from a start with parallel spins."]}, "run_times": {"relaxation_and_ground_state": ["The learned potential PET-MAD, first guess at the structure, which DFT may not use (10 atoms): 22 s on 4 vCPUs (AMD EPYC).", "r²SCAN single point, 4 runs (10 atoms): from 13 s (180 k-points, light settings) to 23 s (180 k-points, spin-polarised, light settings) on 4 vCPUs (AMD EPYC), summing to 71 s.", "r²SCAN relaxation, 2 runs (10 atoms): 11 s (200 k-points, 5 steps) and 19 s (432 k-points, 7 steps) on 16 vCPUs (AMD EPYC).", "r²SCAN single point with band energies (10 atoms, 240 k-points, bands at 179 k-points): 16 s on 16 vCPUs (AMD EPYC).", "Together these used 18 vCPU-minutes."]}}